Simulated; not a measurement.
{"formula": "SrCu2Se2", "space_group": "Pnma", "property": "relaxed structure and formation energy", "method": {"name": "r²SCAN", "program": "dft", "known_error": "On compounds other than oxides and halides in our tests, it missed measured formation enthalpies by 0.06 eV per atom and volumes by 1.6% on average. Its competing phases and elements may have used any of our builds. Put on one zero, their energies agreed within 0.13 meV per atom in nine of ten, but about one magnetic run in fifty ended in another state."}, "notes": ["A learned potential took the relaxation's first steps, and DFT finished it. No distortion of lower symmetry was looked for, except any that an order of spins or orbitals brings, so the crystal may be unstable against one.", "The hull is built from a list of measured and predicted phases of these elements, in the same method. Most of those were relaxed by a learned potential and then loosely by DFT, which in a few left the potential's cell as it was.", "In our tests the cohesive energies of 22 transition metals missed by 0.4 eV per atom on average, and a compound carries its elements' errors in proportion.", "A label such as Cu1 counts that element's sites, in the structure's order.", "The formation energy is relative to fcc Sr (ferromagnetic in r²SCAN, unlike the real metal; the moments lower that metal by about 8 meV per Sr atom), fcc Cu and trigonal Se.", "r²SCAN puts Cu's and Ag's filled d levels too high, so such a compound's gap is typically 0.6 to 1.1 eV too narrow, and can close."], "caution": "Some of these results are doubtful; see the notes after them.", "values": {"formation_energy_eV_per_atom": -1.011, "energy_above_hull_meV_per_atom": 35, "cohesive_energy_eV_per_atom": 3.94, "band_gap_eV": 0.84, "gap_is_direct": true, "least_direct_gap_eV": 0.84, "density_g_per_cm3": 6.06, "volume_Å3_per_atom": 20.41, "magnetic_order": "none", "dimensions_of_bonding": 3, "is_polar": false, "nearest_neighbours_Å": {"Cu–Se": 2.44, "Sr–Se": 3.06}, "neighbours": {"Sr": "7 Se at 3.06 to 3.31 Å", "Cu1": "4 Se (1 at 2.48, 1 at 2.50 and 2 at 2.53 Å) and 2 Cu at 2.57 Å [CuSe₄ tetrahedron, angles 102 to 118°]", "Cu2": "4 Se (2 at 2.44, 1 at 2.48 and 1 at 2.53 Å) and 2 Cu at 2.96 Å [CuSe₄ tetrahedron, angles 103 to 113°]", "Se1": "4 Cu (1 at 2.48, 1 at 2.50 and 2 at 2.53 Å) and 4 Sr (2 at 3.29 and 2 at 3.31 Å)", "Se2": "4 Cu (2 at 2.44, 1 at 2.48 and 1 at 2.53 Å) and 3 Sr (1 at 3.06 and 2 at 3.12 Å)"}, "shortest_distances_of_other_pairs_Å": {"Sr–Cu": 3.33}, "lowest_mixture_of_other_formulas": [{"formula": "Cu3Se2", "space_group": "P-42_1m", "share_of_atoms": 0.5, "formation_energy_eV_per_atom": -0.191, "structure_is_from": "the Materials Project"}, {"formula": "SrSe", "space_group": "Fm-3m", "share_of_atoms": 0.4, "formation_energy_eV_per_atom": -2.376, "structure_is_from": "the Materials Project"}, {"formula": "Cu", "share_of_atoms": 0.1}], "energy_above_that_mixture_meV_per_atom": 35}, "structure": {"cell": {"a": 9.628, "b": 4.058, "c": 10.447}, "sites": [["Sr", "4c", 0.2481, 0.25, 0.187], ["Cu", "4c", 0.4329, 0.25, 0.4565], ["Cu", "4c", 0.4468, 0.25, 0.909], ["Se", "4c", 0.0206, 0.25, 0.8187], ["Se", "4c", 0.1754, 0.25, 0.472]], "relaxed_in": "r²SCAN", "before_relaxation": {"source": "a calculated one from the Open Quantum Materials Database", "space_group": "Pnma", "cell": {"a": 9.659, "b": 4.102, "c": 10.52}, "sites": [["Sr", "4c", 0.2467, 0.25, 0.1873], ["Cu", "4c", 0.4311, 0.25, 0.4567], ["Cu", "4c", 0.4426, 0.25, 0.9056], ["Se", "4c", 0.0231, 0.25, 0.8189], ["Se", "4c", 0.1744, 0.25, 0.4734]]}}, "notes_on_the_results": {"notes": ["Through its 7 Se, Sr shares faces with 2 Sr and 1 Cu, edges with 2 Sr and 8 Cu, and corners with 8 Sr and 9 Cu. Through its 4 Se, Cu1 shares a face with 1 Sr, edges with 3 Sr and 2 Cu, and corners with 6 Sr and 8 Cu (Cu–Se–Cu 107 to 154°). Through its 4 Se, Cu2 shares edges with 5 Sr and 2 Cu, and corners with 3 Sr and 8 Cu (Cu–Se–Cu 113 to 154°).", "Learned potentials relaxed some other structures of this formula and put them higher, and DFT didn't calculate them, so one may still be lower. The nearest is in space group I4/mmm, and is estimated to lie about 45 meV per atom higher.", "The relaxed crystal is itself among the listed phases, one built by analogy.", "No moments survive from a start with parallel spins.", "The band gap is direct, at Γ."]}, "run_times": {"relaxation_and_ground_state": ["The learned potential PET-MAD, first guess at the structure, which DFT may not use (20 atoms): 11 s on 4 vCPUs (Intel Xeon).", "r²SCAN single point, 3 runs (20 atoms): from 20 s (24 k-points, spin-polarised) to 44 s (96 k-points) on 4 vCPUs (AMD EPYC), summing to 1.8 min.", "r²SCAN relaxation (20 atoms, 63 k-points, 6 steps): 19 s on 16 vCPUs (AMD EPYC).", "r²SCAN single point with band energies (20 atoms, 72 k-points, bands at 81 k-points): 25 s on 16 vCPUs (AMD EPYC).", "r²SCAN single point with band energies (20 atoms, 72 k-points, bands at 4 k-points): 32 s on 4 vCPUs (AMD EPYC).", "Together these used 22 vCPU-minutes."]}}